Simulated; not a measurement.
{"formula": "TaO2", "space_group": "P2_1/c", "property": "refractive index and optical absorption", "method": {"name": "r²SCAN by independent particles, moved to HSE06's gap, without excitons, local fields, phonons or spin–orbit coupling", "program": "dft", "known_error": "In our tests on 54 crystals with direct gaps over 1.2 eV, it missed the refractive index measured below the gap by 3% on average, while Abbe numbers were about a quarter too high, and absorption near the edge was often only half the measured."}, "caution": "The crystal's structure or ground state is in some doubt; see the notes after the results.", "structure": {"cell": {"a": 5.687, "b": 4.851, "c": 5.69, "beta": 116.92}, "sites": [["Ta", "4e", 0.2314, 0.0211, 0.2188], ["O", "4e", 0.126, 0.7295, 0.4047], ["O", "4e", 0.4053, 0.1982, 0.6078]], "relaxed_in": "r²SCAN", "starting_structure": "a calculated one from the Open Quantum Materials Database"}, "values": {"refractive_index_at_long_wavelengths": 2.98, "electronic_permittivity": 8.89, "refractive_index_at_589_nm": 3.07, "refractive_index_at_589_nm_by_polarisation": {"along b": 2.87, "at 9° from c": 3.09, "nearly perpendicular to the bc plane": 3.45}, "birefringence_at_long_wavelengths": 0.372, "birefringence_at_589_nm": 0.582, "abbe_number": null, "onset_of_direct_absorption_at_1_per_μm_eV": 1.39, "onset_above_band_gap_eV": 0.45, "onset_of_direct_absorption_at_10_per_μm_eV": 1.66, "direct_absorption_at_589_nm_per_μm": 35, "efficiency_of_an_ideal_solar_cell_0.5_μm_thick_by_direct_absorption_percent": 19.3}, "ground_state": {"method": "r²SCAN", "program": "dft", "energy_above_hull_meV_per_atom": 40, "magnetic_order": "none"}, "notes_on_the_results": {"notes": ["Every transition is moved up by 0.67 eV, which makes the least direct gap 1.37 eV, as in HSE06. The band gap in HSE06 is 0.94 eV, and without phonons nothing is absorbed between the two.", "The transition across r²SCAN's least direct gap, at Γ, is weak: its Kane energy 2|p|²/m is 0.37 eV, as a mean over polarisations. No transition at that point up to 3.0 eV higher has a mean Kane energy of 1 eV.", "Some polarisation reaches 1 per μm at 1.37 eV, and at 1.58 eV all of them do, a spread of 0.21 eV. The first polarisation lies along b and the last nearly perpendicular to the bc plane, 90° apart.", "Up to 8 eV, the mean ε₂, smoothed, has peaks of 10 at 1.9 eV, 5.0 at 4.7 eV, 5.4 at 5.4 eV and 5.6 at 7.5 eV.", "Light of 589 nm lies above the direct gap, so the index there is the real part of a complex one, which we haven't tested and which can change fast with the wavelength. The mean index doesn't rise from 656 nm to 486, where it is 3.49 and 1.86, so it has no Abbe number.", "Sunlight (AM1.5G) offers 51.5 mA/cm² above the band gap of 0.94 eV, of which a film 500 nm thick on a mirror, with no reflection at its front, absorbs 32.8 by direct transitions. With only the radiative loss of a perfect absorber with that gap, a film's efficiency would be 19.3%. With so indirect a gap a real film also absorbs with a phonon's help, as silicon does, and could be far more efficient.", "The onsets share the error of HSE06's gap. In our tests on 27 semiconductors to which it gave under 1 eV, HSE06 missed the measured gap by 0.2 eV on average.", "The remaining notes are on the crystal's structure and ground state.", "In r²SCAN, a gap as narrow as this crystal's is often half the real one, or less."]}, "run_times": {"this_property": ["HSE06 single point with band energies (12 atoms, 126 k-points, bands at 7 k-points): 28 s on 16 vCPUs (AMD EPYC).", "HSE06 single point (12 atoms, 126 k-points): 59 s on 16 vCPUs (AMD EPYC).", "r²SCAN single point with independent-particle optics, 2 runs (12 atoms, 216 k-points): 17 s (1 k-point for the optics, 36 empty bands) and 8.3 min (53 empty bands) on 4 vCPUs (AMD EPYC).", "Together these used 58 vCPU-minutes."]}}